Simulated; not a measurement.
{"formula": "C13H21NO4S", "space_group": "C2", "property": "spin–orbit splittings at the band edges", "method": {"name": "r²SCAN with spin–orbit coupling", "program": "dft", "known_error": "In our tests on 11 semiconductors with no atom heavier than tellurium, r²SCAN's split-off energies were typically 5% under the measured ones (in Carrier and Wei, arXiv:cond-mat/0403409), while its gaps are usually too narrow, and its spin splittings have had only one test against measurement (Sakano et al., arXiv:1205.3005)."}, "notes": ["The bands, and so the gap, were made self-consistent with spin–orbit coupling, with no atom moved.", "Coordinates of k are in the reciprocal axes of the conventional cell.", "The remaining notes are on the crystal's structure and ground state.", "In a crystal of molecules, the gap in r²SCAN+rVV10 was typically 35 to 45% narrower than by G₀W₀ in our tests."], "values": {"r²SCAN_gap_without_the_coupling_eV": 5.46, "r²SCAN_gap_with_the_coupling_eV": 5.46, "valence_top_at": "zone-boundary point k = (0.5, 0.5, −0.5)", "conduction_bottom_at": "zone-boundary point k = (1, 0, 0)", "valence_spin_splitting_meV": 0, "valence_spin_splitting_coefficient_α_eV_Å": "under 0.05", "conduction_spin_splitting_meV": 0, "conduction_spin_splitting_coefficient_α_eV_Å": "under 0.05"}, "structure": {"cell": {"a": 16.325, "b": 7.455, "c": 11.299, "beta": 115.22}, "sites": [["C", "4c", 0.0005, 0.0035, 0.2823], ["C", "4c", 0.0089, 0.9789, 0.1543], ["C", "4c", 0.0727, 0.1337, 0.3684], ["C", "4c", 0.1074, 0.5, 0.7729], ["C", "4c", 0.1583, 0.7371, 0.6085], ["C", "4c", 0.1653, 0.5407, 0.5676], ["C", "4c", 0.1732, 0.0536, 0.2739], ["C", "4c", 0.1832, 0.2431, 0.2212], ["C", "4c", 0.205, 0.5447, 0.7986], ["C", "4c", 0.2171, 0.738, 0.7584], ["C", "4c", 0.2345, 0.4601, 0.6956], ["C", "4c", 0.2374, 0.9948, 0.0585], ["C", "4c", 0.2493, 0.2592, 0.6989], ["H", "4c", 0.0103, 0.1006, 0.905], ["H", "4c", 0.0091, 0.8748, 0.3324], ["H", "4c", 0.0333, 0.8693, 0.9042], ["H", "4c", 0.0668, 0.0556, 0.7375], ["H", "4c", 0.0618, 0.2677, 0.3238], ["H", "4c", 0.0567, 0.5328, 0.6753], ["H", "4c", 0.0734, 0.146, 0.4652], ["H", "4c", 0.0895, 0.5728, 0.8422], ["H", "4c", 0.0883, 0.7736, 0.5849], ["H", "4c", 0.1014, 0.3572, 0.7905], ["H", "4c", 0.1008, 0.4702, 0.5348], ["H", "4c", 0.1122, 0.3988, 0.0758], ["H", "4c", 0.1662, 0.0256, 0.0246], ["H", "4c", 0.1745, 0.3443, 0.2852], ["H", "4c", 0.1833, 0.8325, 0.5582], ["H", "4c", 0.1869, 0.5308, 0.4895], ["H", "4c", 0.2009, 0.845, 0.811], ["H", "4c", 0.2118, 0.1836, 0.7425], ["H", "4c", 0.2364, 0.2039, 0.603], ["H", "4c", 0.2364, 0.5663, 1.0024], ["H", "4c", 0.2449, 0.8518, 0.0443], ["O", "4c", 0.0895, 0.6297, 0.2704], ["O", "4c", 0.1188, 0.2702, 0.0912], ["O", "4c", 0.117, 0.6484, 0.0747], ["O", "4c", 0.1611, 0.0699, 0.3915], ["N", "4c", 0.1037, 0.94, 0.1803], ["S", "4c", 0.1322, 0.7252, 0.2005]], "relaxed_in": "r²SCAN+rVV10", "starting_structure": "a measured one from the Crystallography Open Database"}, "ground_state": {"method": "r²SCAN+rVV10", "program": "dft", "energy_above_hull_meV_per_atom": 177, "magnetic_order": "none"}, "notes_on_the_results": {"notes": ["Without the coupling, neither edge is a threefold level that lies clear of the other bands, so no split-off energy is given.", "Spins at the valence edge: the band's two branches lie within 1 meV of each other. Near the zone-boundary point k = (0.5, 0.5, −0.5) they have no splitting that is linear in k, or one with a coefficient under 0.05 eV Å.", "Spins at the conduction edge: the band's two branches lie within 1 meV of each other. Near the zone-boundary point k = (1, 0, 0) they have no splitting that is linear in k, or one with a coefficient under 0.05 eV Å.", "The remaining notes are on the crystal's structure and ground state.", "Its volume ends 5% smaller than in the measured structure from which it began. The calculation leaves out thermal and zero-point expansion."]}, "run_times": {"this_property": ["r²SCAN single point, 2 runs (80 atoms): 15 s (18 k-points) and 39 s (60 k-points) on 16 vCPUs (Intel Xeon).", "r²SCAN single point with band energies, 2 runs (80 atoms, 18 k-points): 29 s (bands at 13 k-points) and 69 s (bands at 54 k-points) on 16 vCPUs (Intel Xeon).", "r²SCAN+SOC single point with band energies (80 atoms, 18 k-points, with a search for the band edges over many further k-points): 2.5 min on 16 vCPUs (Intel Xeon).", "Together these used 81 vCPU-minutes."]}}